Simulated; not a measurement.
{"formula": "Ag4Au3In", "space_group": "Immm", "property": "Bader charges", "method": {"name": "r²SCAN, with Bader's analysis of the density", "program": "our DFT code", "known_error": "In our tests on over 100 crystals, our DFT code's and VASP's mean charges of an element differed by 0.01 e in the median, and by about 0.3 e at most, in perchlorates, where our DFT code's match a calculation with all the electrons."}, "notes": ["Sites are numbered by element in the order of the structure's list, and are given only where an element's atoms differ by 0.05 e or more.", "A Bader charge is not an oxidation state: in a salt it's usually smaller, and in an alloy it also counts how the atoms share the space.", "Our own script averages the atoms' charges, and gives any maximum of the density on a bond between two like atoms of a non-metal or metalloid to those atoms.", "Electrons between the atoms, as in an electride, count as an atom's unless the density has a maximum there.", "The values leave out spin–orbit coupling."], "caution": "The crystal's structure or ground state is in some doubt; see the notes after the results.", "values": {"mean_charges_e": {"Ag": 0.12, "Au": -0.42, "In": 0.8}, "charges_of_unlike_sites_e": {"Au1": -0.46, "Au2": -0.41}, "mean_basin_volumes_Å3": {"Ag": 16.5, "Au": 20.2, "In": 16.1}}, "structure": {"cell": {"a": 4.079, "b": 4.196, "c": 16.691}, "sites": [["Ag", "4i", 0, 0, 0.2487], ["Ag", "4j", 0.5, 0, 0.1283], ["Au", "2a", 0, 0, 0], ["Au", "4j", 0.5, 0, 0.3728], ["In", "2c", 0.5, 0.5, 0]], "relaxed_in": "r²SCAN", "starting_structure": "a calculated one from the Alexandria database"}, "ground_state": {"method": "r²SCAN", "program": "our DFT code", "energy_above_hull_meV_per_atom": 14, "magnetic_order": "none"}, "notes_on_the_results": {"notes": ["The remaining notes are on the crystal's structure and ground state.", "The crystal's relaxation moved far from the starting structure."]}, "run_times": {"this_property": ["Our DFT code, r²SCAN single point with Bader charges (8 atoms, 576 k-points): 32 s on 4 vCPUs (AMD EPYC)."]}}